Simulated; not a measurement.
{"formula": "RbMgAlCl6", "space_group": "P-31c", "property": "orbital make-up of the electronic states", "method": {"name": "r²SCAN+rVV10, with Löwdin's projections of the states", "program": "our DFT code", "known_error": "In our tests on 61 crystals, our DFT code and VASP agreed within 0.05 eV on a centre and 1 point on a share nine times in ten, but another choice of orbitals often changes a share by 10 to 60% of itself, and typically moves a centre by 0.1 eV, or by 0.3 for an early metal's d and 0.7 for a metal's p."}, "notes": ["Our DFT code projects the states on free atoms' orbitals, made orthogonal by Löwdin's method, and our own script averages over energy, so counts and shares are approximate.", "A shell's centre is the mean energy of the middle 80% of its filled states, over all its element's atoms, and its marks are the means around their 10% and 90% points. Its count includes its share of the bonds, so a formally empty shell has one too.", "Energies are from the valence-band top, and states are counted down to −17 eV. A shell may have gaps between its marks, so its centre is a mean and needn't be a level. Weight in a distant band can pull a mark far out, and the centre too.", "The shares of the highest filled and the lowest empty state are means over any states that are degenerate with them. Those within 0.3 eV can differ, since a flatter band nearby can outweigh that state.", "These states are calculated without spin–orbit coupling, which would split Rb 4p.", "The remaining notes are on the crystal's structure and ground state.", "The gap of a halide in r²SCAN+rVV10 is typically 25 to 35% too narrow, by our tests."], "caution": "Some of these results are doubtful; see the notes after them.", "structure": {"cell": {"a": 6.262, "c": 14.526}, "sites": [["Rb", "2b", 0, 0, 0], ["Mg", "2c", "1/3", "2/3", 0.25], ["Al", "2d", "2/3", "1/3", 0.25], ["Cl", "12i", 0.0187, 0.3758, 0.6567]], "relaxed_in": "r²SCAN+rVV10", "starting_structure": "a calculated one from the Alexandria database"}, "values": {"filled_shells": {"Rb 4p": {"electrons_per_atom": 6.0, "centre_eV": -8.34, "lower_mark_eV": -8.4, "upper_mark_eV": -8.3}, "Al 3p": {"electrons_per_atom": 1.5, "centre_eV": null, "lower_mark_eV": null, "upper_mark_eV": -2.5}, "Cl 3p": {"electrons_per_atom": 5.6, "centre_eV": -1.32, "lower_mark_eV": -3.2, "upper_mark_eV": -0.2}}, "shares_within_0.3_eV_of_the_valence_band_top_percent": {"Cl 3p": 99, "the rest": 1}, "shares_within_0.3_eV_of_the_conduction_band_bottom_percent": {"Cl 3p": 11, "the rest": 89}, "shares_of_the_highest_filled_state_percent": {"Cl 3p": 99}, "shares_of_the_lowest_empty_state_percent": {"Cl 3p": 7, "the rest": 93}}, "ground_state": {"method": "r²SCAN+rVV10", "program": "our DFT code", "energy_above_hull_meV_per_atom": 53, "magnetic_order": "none"}, "notes_on_the_results": {"notes": ["Part of Al 3p lies far down, among the s bands, which pull its lower mark down to −13.8 eV, and can pull its centre too, which comes out at −7.90 eV, so neither is given as a value.", "The highest energy at which Rb 4p holds most of the states is −8.23 eV, and the next band begins 3.55 eV above that.", "The rest of the states lies in shells that aren't named, such as most elements' outer s, or in no orbital, as between the atoms. At the conduction-band bottom it is so large that the named shells are a poor description. Most metals' empty p shells aren't projected on, so their neighbours' counts and shares take in part of that weight."]}, "run_times": {"this_property": ["Our DFT code, r²SCAN+rVV10 single point with density of states (18 atoms, 75 k-points, 400-point k-mesh for the density of states): 32 s on 16 vCPUs (Intel Xeon)."]}}